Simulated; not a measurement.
{"material": "amorphous In₈₂Zn₁₂W₆ oxide", "nominal_atomic_percent": {"In": 32.41, "O": 60.47, "W": 2.37, "Zn": 4.74}, "how_its_cells_were_made": "The learned potential PET-MAD-S 1.6 cooled 6 melts of about 99 atoms (starting temperature 2900 to 3300 K) at 64 to 210 K/ps, with its pressure corrected to DFT's, to 45% of their starting temperature, and then to 300 K in a few ps. VASP, in r²SCAN+rVV10 without spin, then relaxed each glass's atoms and volume at 0 K. Springs kept the hot anions from pairing. So fast a quench leaves more disorder than a real glass has, and the composition may really crystallise or unmix.", "cell": "Number 4 of 6. One cell's values scatter about the glass's.", "atoms_in_the_cell": {"In": 32, "O": 59, "W": 2, "Zn": 5}, "structure": {"method": "A learned potential's quench, last relaxed in r²SCAN+rVV10 by our DFT code.", "cubic_cell_side_angstrom": 10.87, "positions_angstrom": {"In": [[10.22, 10.32, 8.07], [9.11, 4.38, 4.58], [9.28, 1.34, 10.57], [1.83, 10.76, 10.2], [0.39, 4.51, 7.06], [3.39, 6.8, 4.51], [5.69, 3.77, 3.76], [8.49, 7.05, 2.87], [1.84, 10.05, 4.86], [4.95, 0.86, 5.06], [7.78, 8.86, 10.76], [8.03, 9.53, 5.64], [7.75, 1.1, 3.2], [0.41, 6.77, 4.73], [2.11, 1.54, 7.16], [3.43, 0.73, 1.94], [2.0, 7.77, 7.72], [6.43, 5.46, 8.78], [5.66, 6.37, 1.34], [6.99, 10.85, 8.27], [4.02, 4.48, 6.94], [0.36, 7.62, 10.39], [1.41, 5.41, 1.69], [9.2, 6.9, 7.89], [9.05, 5.07, 10.82], [4.55, 8.64, 10.19], [10.1, 1.39, 5.45], [6.51, 6.53, 5.66], [2.51, 3.42, 4.51], [7.35, 2.81, 6.89], [0.13, 2.22, 2.19], [3.23, 5.47, 9.85]], "O": [[1.77, 5.28, 5.54], [1.86, 6.91, 3.06], [1.56, 3.4, 8.28], [9.46, 2.5, 3.68], [9.0, 10.69, 4.22], [0.95, 2.61, 5.67], [6.06, 8.53, 1.05], [3.1, 9.87, 3.19], [8.78, 8.98, 1.88], [0.15, 1.06, 9.39], [10.58, 8.63, 3.83], [8.57, 5.03, 8.81], [3.41, 10.76, 6.03], [0.87, 9.2, 9.1], [4.62, 1.97, 0.39], [3.96, 2.1, 3.49], [9.5, 0.61, 1.7], [5.13, 6.52, 10.18], [4.76, 7.6, 5.77], [1.83, 8.09, 5.65], [10.09, 3.17, 0.36], [5.19, 4.35, 1.71], [4.62, 4.08, 8.98], [6.2, 4.62, 6.79], [2.43, 7.19, 0.18], [6.88, 4.11, 10.5], [10.61, 6.12, 0.77], [7.24, 5.24, 4.13], [3.55, 8.94, 8.41], [3.74, 2.58, 6.21], [6.27, 1.87, 8.34], [10.02, 5.78, 3.36], [7.72, 6.15, 1.21], [4.21, 4.85, 4.7], [0.57, 0.31, 3.43], [5.95, 10.86, 3.31], [8.68, 10.48, 9.61], [9.17, 7.64, 9.9], [6.62, 2.21, 4.97], [9.89, 5.85, 6.08], [1.27, 3.75, 2.91], [6.28, 9.33, 9.35], [7.25, 1.53, 0.24], [7.12, 7.1, 7.55], [3.26, 6.12, 7.89], [9.48, 8.74, 6.89], [0.54, 9.35, 1.21], [6.17, 10.27, 6.35], [0.45, 6.48, 8.41], [8.64, 0.6, 6.95], [2.17, 4.25, 0.17], [0.63, 0.06, 6.45], [4.54, 7.38, 2.79], [1.66, 1.38, 0.92], [7.01, 2.83, 2.36], [9.29, 3.24, 6.37], [3.02, 1.03, 8.94], [7.32, 8.05, 4.3], [3.38, 9.94, 0.51]], "W": [[6.14, 2.9, 0.71], [10.32, 9.87, 2.54]], "Zn": [[5.66, 9.01, 2.96], [2.78, 8.39, 1.88], [1.17, 2.85, 10.13], [4.49, 2.16, 9.14], [4.59, 9.21, 6.84]]}}, "density": {"method": "The volume that VASP's r²SCAN+rVV10 gave after the learned potential's quench.", "known_error": "It was 4% from the measured density (root mean square) in 45 oxide glasses and dense films.", "g_per_cm3": 6.87}, "thermal_conductivity": {"method": "Calculated by the harmonic theory of Allen and Feldman, in r²SCAN+rVV10 without spin, by our plane-wave PAW DFT code. That relaxed the cell's atoms again at its volume, to 0.003 eV/Å, and found its force constants by perturbation theory, at 500 eV and Γ. They were interpolated to 4×4×4 wavevectors, with the long-ranged forces of the Born charges. A mode's diffusivity sums its couplings to the others by the heat flux, and we gave that sum's delta function a Gaussian's standard deviation of 0.98 meV, which is four spacings of the lower half of the modes. The modes have Bose–Einstein statistics, and the structure is frozen at every temperature. Anharmonicity, the long free paths of sound waves, any electrons' heat and a film's interfaces are left out.", "known_error": "It usually reads low, and it failed its check on films. For about 55 bulk oxide glasses at room temperature, it gave a median 0.8 of the measured value, and 0.65 to 1.1 for eight in ten. About a quarter of those were measured as diffusivities, which we multiplied by our own heat capacities. For 19 oxide and nitride films the median was 0.8 too, but that range was 0.5 to 1.6, and it predicted the changes between one laboratory's films no better than assuming none. In–Zn and In–Ga–Zn oxides read 0.45 to 0.75, and no oxide of Hf or Zr could be checked. Other temperatures are nearly unchecked, and the cold values can be much lower still, as Si₃N₄'s was at 100 K.", "cautions": ["Some of these results are doubtful; see the notes after them."], "at_300_k_w_per_m_k": 0.753, "along_x_y_and_z_at_300_k_w_per_m_k": [0.722, 0.798, 0.74], "by_temperature_w_per_m_k": {"100 K": 0.437, "150 K": 0.566, "200 K": 0.654, "250 K": 0.713, "300 K": 0.753, "400 K": 0.802, "500 K": 0.828, "600 K": 0.843}, "notes_on_the_results": {"cautions": ["In this cell, the Bragg reflections are near or over our limit for a glass, so there may be some crystalline order."]}}, "dielectric_response": {"method": "Perturbation theory in r²SCAN+rVV10 by our DFT code, on a shifted 2×2×2 mesh, with the ions' part from the harmonic modes at Γ. One soft mode can dominate that part in a cell.", "known_error": "These weren't themselves checked against measurements. In 356 oxide cells both constants were a median 2% above those of a method in VASP, whose static constant erred by about 25% against measured oxides. That one was 1.6 to 1.8 times too high for five of nine films with much La or Zr, and only 0.4 to 0.6 of the four highest measured constants, those of Nb₂O₅, SrTa₂O₆, LaLuO₃ and a bismuth borate.", "electronic_dielectric_constant": 4.53, "static_dielectric_constant": 19.2, "mean_born_charges_e": {"In": 3.27, "O": -2.17, "W": 6.0, "Zn": 2.25}}, "notes_on_the_results": {"remarks": ["1 of the 6 melts showed Bragg peaks at first, and ended amorphous only when cooled again, faster."]}, "run_times": ["r²SCAN+rVV10 relaxation, perturbation theory with a field and Allen–Feldman sums in our DFT code (98 atoms): 620 s on 16 vCPUs (AMD EPYC)."]}